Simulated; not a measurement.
{"formula": "CaLa2PtO6", "space_group": "P2_1/c", "property": "Bader charges", "method": {"name": "r²SCAN, with Bader's analysis of the density", "program": "our DFT code", "known_error": "In our tests on over 100 crystals, our DFT code's and VASP's mean charges of an element differed by 0.01 e in the median, and by about 0.3 e at most, in perchlorates, where our DFT code's match a calculation with all the electrons."}, "notes": ["A Bader charge is not an oxidation state: in a salt it's usually smaller, and in an alloy it also counts how the atoms share the space.", "Our own script averages the atoms' charges, and gives any maximum of the density on a bond between two like atoms of a non-metal or metalloid to those atoms.", "The values leave out spin–orbit coupling.", "The remaining notes are on the crystal's structure and ground state.", "In our tests on compounds of Rh, Ir, Pd, Pt or Au with oxygen or a halogen, the gap in r²SCAN was typically 30 to 50% narrower than HSE06's, which may itself be too wide."], "values": {"mean_charges_e": {"Ca": 1.54, "La": 2.15, "Pt": 1.57, "O": -1.23}, "mean_basin_volumes_Å3": {"Ca": 10.7, "La": 18.4, "Pt": 12.3, "O": 13.0}}, "structure": {"cell": {"a": 5.689, "b": 5.939, "c": 9.909, "beta": 124.52}, "sites": [["Ca", "2a", 0, 0, 0], ["La", "4e", 0.266, 0.0572, 0.7491], ["Pt", "2d", 0.5, 0, 0.5], ["O", "4e", 0.1575, 0.0417, 0.2663], ["O", "4e", 0.2646, 0.6872, 0.0532], ["O", "4e", 0.3801, 0.2154, 0.0605]], "relaxed_in": "r²SCAN", "starting_structure": "a calculated one from the Alexandria database"}, "ground_state": {"method": "r²SCAN", "program": "our DFT code", "energy_above_hull_meV_per_atom": 0, "magnetic_order": "none"}, "run_times": {"this_property": ["Our DFT code, r²SCAN single point with Bader charges (20 atoms, 150 k-points): 14 s on 16 vCPUs (AMD EPYC)."]}}